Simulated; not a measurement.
{"formula": "KBiSn2F8", "space_group": "P2/m", "property": "Bader charges", "method": {"name": "r²SCAN+rVV10, with Bader's analysis of the density", "program": "our DFT code", "known_error": "In our tests on over 100 crystals, our DFT code's and VASP's mean charges of an element differed by 0.01 e in the median, and by about 0.3 e at most, in perchlorates, where our DFT code's match a calculation with all the electrons."}, "notes": ["A Bader charge is not an oxidation state: in a salt it's usually smaller, and in an alloy it also counts how the atoms share the space.", "Our own script averages the atoms' charges, and gives any maximum of the density on a bond between two like atoms of a non-metal or metalloid to those atoms.", "The values leave out spin–orbit coupling.", "The remaining notes are on the crystal's structure and ground state.", "Without spin–orbit coupling, the gap in r²SCAN+rVV10 of a compound of Pb, Bi or Po can be far wider than the real one, as it is in PbTe and Bi₂Te₃.", "With spin–orbit coupling a gap in r²SCAN+rVV10 is usually too narrow, so it needn't be nearer the real one than the gap without."], "caution": "The crystal's structure or ground state is in some doubt; see the notes after the results.", "structure": {"cell": {"a": 6.167, "b": 4.213, "c": 7.465, "beta": 91.28}, "sites": [["K", "1a", 0, 0, 0], ["Bi", "1c", 0, 0, 0.5], ["Sn", "2n", 0.4603, 0.5, 0.7471], ["F", "2m", 0.2495, 0, 0.2891], ["F", "2m", 0.2955, 0, 0.7323], ["F", "2n", 0.0985, 0.5, 0.6456], ["F", "2n", 0.2928, 0.5, 0.9891]], "relaxed_in": "r²SCAN+rVV10", "starting_structure": "a calculated one from the Alexandria database"}, "values": {"mean_charges_e": {"K": 0.9, "Bi": 2.25, "Sn": 1.62, "F": -0.8}, "mean_basin_volumes_Å3": {"K": 18.4, "Bi": 16.6, "Sn": 20.8, "F": 14.6}}, "ground_state": {"method": "r²SCAN+rVV10", "program": "our DFT code", "energy_above_hull_meV_per_atom": 71, "magnetic_order": "none"}, "notes_on_the_results": {"notes": ["The remaining notes are on the crystal's structure and ground state.", "The crystal's relaxation moved far from the starting structure."]}, "run_times": {"this_property": ["Our DFT code, r²SCAN+rVV10 single point with Bader charges (12 atoms, 200 k-points): 9 s on 16 vCPUs (Intel Xeon)."]}}